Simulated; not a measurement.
{"formula": "RbSr2SbCl8", "space_group": "P2/m", "property": "relaxed structure and formation energy", "method": {"name": "r²SCAN+rVV10", "program": "dft"}, "notes": ["The values with spin–orbit coupling rest on a further run, with no atom moved. All the others leave it out.", "The hull is built from a list of measured and predicted phases of these elements, in the same method. Most of those were relaxed by a learned potential and then loosely by DFT, which in a few left the potential's cell as it was.", "A label such as Cl1 counts that element's sites, in the structure's order.", "The formation energy is relative to bcc Rb, fcc Sr (ferromagnetic in r²SCAN+rVV10, unlike the real metal; the moments lower that metal by about 8 meV per Sr atom), rhombohedral Sb and Cl₂ molecules.", "Our list of phases has no other structure of this formula, so none was compared.", "The gap of a halide in r²SCAN+rVV10 is typically 25 to 35% too narrow, by our tests.", "With spin–orbit coupling a gap in r²SCAN+rVV10 is usually too narrow, so it needn't be nearer the real one than the gap without."], "values": {"formation_energy_eV_per_atom": -2.133, "energy_above_hull_meV_per_atom": 102, "cohesive_energy_eV_per_atom": 3.63, "band_gap_eV": 3.24, "gap_is_direct": false, "least_direct_gap_eV": 3.25, "density_g_per_cm3": 2.91, "volume_Å3_per_atom": 31.71, "magnetic_order": "none", "formation_energy_with_spin_orbit_eV_per_atom": -2.129, "band_gap_with_spin_orbit_eV": 3.13, "least_direct_gap_with_spin_orbit_eV": 3.15, "dimensions_of_bonding": 3, "is_polar": false, "nearest_neighbours_Å": {"Sb–Cl": 2.64, "Sr–Cl": 2.84, "Rb–Cl": 3.09}, "neighbours": {"Rb": "6 Cl (2 at 3.09 and 4 at 3.21 Å) [RbCl₆ octahedron, angles 70 to 110°]", "Sr": "6 Cl (2 at 2.84, 2 at 2.91 and 2 at 3.00 Å) [SrCl₆ octahedron, angles 75 to 105°]", "Sb": "6 Cl (4 at 2.64 and 2 at 2.72 Å) [SbCl₆ octahedron, angles 85 to 95°]", "Cl1": "2 Sr at 2.84 Å and 1 Rb at 3.09 Å", "Cl2": "1 Sb at 2.72 Å and 2 Sr at 3.00 Å", "Cl3": "1 Sb at 2.64 Å, 1 Sr at 2.91 Å and 1 Rb at 3.21 Å"}, "lowest_mixture_of_other_formulas": [{"formula": "SrCl2", "space_group": "Pnma", "share_of_atoms": 0.5, "formation_energy_eV_per_atom": -2.932, "structure_is_by_analogy": true}, {"formula": "RbSb2Cl7", "space_group": "P-1", "share_of_atoms": 0.278, "formation_energy_eV_per_atom": -1.367, "structure_is_by_analogy": true}, {"formula": "Rb2SbCl5", "space_group": "P2_1/c", "share_of_atoms": 0.222, "formation_energy_eV_per_atom": -1.751, "structure_is_by_analogy": true}], "energy_above_that_mixture_meV_per_atom": 102}, "structure": {"cell": {"a": 6.597, "b": 9.038, "c": 6.381, "beta": 89.57}, "sites": [["Rb", "1a", 0, 0, 0], ["Sr", "2l", 0.5, 0.2496, 0.5], ["Sb", "1b", 0, 0.5, 0], ["Cl", "2m", 0.2547, 0, 0.5923], ["Cl", "2n", 0.2384, 0.5, 0.6502], ["Cl", "4o", 0.2474, 0.2907, 0.1336]], "relaxed_in": "r²SCAN+rVV10", "before_relaxation": {"source": "a calculated one from the Alexandria database", "space_group": "P2/m", "cell": {"a": 6.61, "b": 9.142, "c": 6.802, "beta": 90.18}, "sites": [["Rb", "1a", 0, 0, 0], ["Sr", "2l", 0.5, 0.2499, 0.5], ["Sb", "1b", 0, 0.5, 0], ["Cl", "2m", 0.2741, 0, 0.6258], ["Cl", "2n", 0.2555, 0.5, 0.6801], ["Cl", "4o", 0.2305, 0.2925, 0.1602]]}}, "notes_on_the_results": {"notes": ["DFT reaches this structure both by itself and after a learned potential has taken the relaxation's first steps. No distortion of lower symmetry was looked for, except any that an order of spins or orbitals brings, so the crystal may be unstable against one.", "Through its 6 Cl, Sr shares edges with 2 Sr, and corners with 4 Sb. Through its 6 Cl, Sb shares corners with 8 Sr. That count leaves out Rb.", "The SrCl₂ in the mixture lies 9 meV per atom below a measured form, which is in space group Fm-3m (COD 1541509).", "No moments survive from a start with parallel spins.", "The band gap is indirect, from the zone-boundary point k = (0.5, 0.5, 0) to the zone-boundary point k = (0.5, 0, 0). The least direct gap lies at the zone-boundary point k = (0.5, 0.5, 0). Here k is in the reciprocal axes of the conventional cell."], "on_the_method": {"known_error": "On compounds with a large volume per atom in our tests, it missed measured formation enthalpies by 0.06 eV per atom and volumes by 1.7% on average. Its competing phases and elements may have used any of our builds. Put on one zero, their energies agreed within 0.13 meV per atom in nine of ten, but about one magnetic run in fifty ended in another state."}}, "run_times": {"relaxation_and_ground_state": ["The learned potential PET-MAD, first guess at the structure, which DFT may not use (12 atoms): 7 s on 4 vCPUs (AMD EPYC).", "r²SCAN+rVV10 single point, 3 runs (12 atoms): from 5 s (3×3×3 k-mesh) to 8 s (24 k-points, spin-polarised) on 4 vCPUs (AMD EPYC), summing to 21 s.", "r²SCAN+rVV10 single point (12 atoms, 96 k-points): 9 s on 16 vCPUs (Intel Xeon).", "r²SCAN+rVV10 relaxation, 3 runs (12 atoms): from 3 s (3×3×3 k-mesh, 2 steps) to 8 s (3×3×3 k-mesh, 6 steps) on 16 vCPUs, summing to 17 s.", "r²SCAN+rVV10 single point with band energies, 2 runs (12 atoms, 24 k-points): 7 s (bands at 89 k-points) and 7 s (bands at 50 k-points) on 16 vCPUs.", "r²SCAN+rVV10 single point with band energies (12 atoms, 24 k-points, bands at 10 k-points): 6 s on 4 vCPUs (AMD EPYC).", "r²SCAN+rVV10+SOC single point with band energies, 2 runs (12 atoms, 3×3×3 k-mesh): 6 s (with a search for the band edges over many further k-points) and 11 s (bands at 14 k-points) on 16 vCPUs.", "Together these used 17 vCPU-minutes."]}}